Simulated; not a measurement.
{"formula": "Ba2ZrS4", "space_group": "I4/mmm", "property": "an insulator's quasiparticle gap, as photoemission measures it", "method": {"name": "G₀W₀, starting from the crystal as relaxed in r²SCAN+rVV10", "program": "dft", "settings": {"start": "r²SCAN"}, "as_run": ["G₀W₀ from r²SCAN, by the DFT code, on the structure that r²SCAN+rVV10 relaxed in the DFT code, with the screening's full dependence on frequency and without spin–orbit coupling or phonons."], "by_quantity": ["band gap, least direct gap: G₀W₀ from r²SCAN"], "in_general": "One step of many-body perturbation theory corrects a starting functional's band edges for screened exchange and correlation. Excitons, phonons and spin–orbit coupling, which usually lower absorption edges, are left out. Started from r²SCAN it averaged 0.1 eV above 24 simple solids' measured gaps, and started from HSE06 0.3, scattering by 0.2. From r²SCAN, shallow filled d levels left gaps too narrow, by 1.4 eV in CuCl and 0.5 in ZnO, probably partly because our basis is incomplete. The DFT code calculates the quasiparticle levels. Our own scripts extrapolate them in plane waves and k-points, interpolate the corrections onto the crystal's denser bands, and for heavy atoms may estimate spin–orbit coupling from its effect in r²SCAN."}, "notes": ["G₀W₀ from r²SCAN, by the DFT code, on the structure that r²SCAN+rVV10 relaxed in the DFT code, with the screening's full dependence on frequency and without spin–orbit coupling or phonons."], "caution": "Some of these results are doubtful; see the notes after them.", "structure": {"cell": {"a": 4.959, "c": 15.761}, "sites": [["Ba", "4e", 0, 0, 0.3582], ["Zr", "2a", 0, 0, 0], ["S", "4c", 0, 0.5, 0], ["S", "4e", 0, 0, 0.1636]], "relaxed_in": "r²SCAN+rVV10", "starting_structure": "a calculated one from the Materials Project"}, "values": {"band_gap_by_G₀W₀_from_r²SCAN_in_eV": 1.77, "least_direct_gap_by_G₀W₀_from_r²SCAN_in_eV": 1.96, "excess_of_the_least_direct_gap_over_the_band_gap_by_G₀W₀_from_r²SCAN_in_eV": 0.19}, "notes_on_the_results": {"notes": ["Band gap by G₀W₀: 1.77 eV, indirect, from the zone-boundary point k = (0.5, 0.5, 0) to Γ. The least direct gap is 1.96 eV, at Γ. Here k is in the reciprocal axes of the conventional cell.", "In r²SCAN without rVV10, G₀W₀'s two edge states lie 0.90 eV apart. With bare exact exchange in place of r²SCAN's exchange and correlation they would lie 7.9 eV apart, so screening takes back 6.2 eV. The quasiparticles' weights Z are 0.74 at the top and 0.77 at the bottom.", "Convergence: 75 k-points, with the screening and the empty bands cut off at 100 eV, give an unconverged 1.72 eV. Extrapolating the mesh, from 32 and 75 points, changes that by +0.02 eV. Extrapolating the basis, by runs with harder PAW files and cutoffs of up to 260 eV on a coarser mesh, and by a remainder that is fitted to higher cutoffs in small cells, changes it by +0.03 eV. An edge lies between the mesh's points, where the correction is interpolated. The numerical error is about ±0.07 eV, mostly from the basis.", "Spin–orbit coupling changes r²SCAN's gap by under 0.02 eV."], "on_the_method": {"caveats": ["An edge lies between the mesh's points, where the correction is interpolated. The numerical error is about ±0.07 eV, mostly from the basis."], "uncertainty_of_the_calculation": {"band gap": "0.07 eV"}}}, "run_times": {"this_calculation": ["G₀W₀@r²SCAN quasiparticle energies with their ground state, 4 runs (7 atoms): from 18 s (16 k-points, 468 bands, 100 eV screening cutoff) to 72 s (16 k-points, 961 bands, 165 eV screening cutoff) on 4 vCPUs (Intel Xeon), summing to 2.4 min.", "G₀W₀@r²SCAN quasiparticle energies with their ground state, 2 runs (7 atoms): 14 s (75 k-points, 468 bands, 100 eV screening cutoff) and 59 s (16 k-points, 1,873 bands, 260 eV screening cutoff) on 16 vCPUs.", "r²SCAN+rVV10 single point with band energies (7 atoms, 147 k-points, bands at 13 k-points): 8 s on 4 vCPUs (Intel Xeon).", "r²SCAN single point, 2 runs (7 atoms): 6 s (75 k-points) and 11 s (243 k-points) on 4 vCPUs (AMD EPYC).", "r²SCAN single point with band energies, 2 runs (7 atoms, 147 k-points): 9 s (bands at 7 k-points) and 12 s (bands at 66 k-points) on 4 vCPUs (AMD EPYC).", "r²SCAN+SOC single point with band energies (7 atoms, 72 k-points, with a search for the band edges over many further k-points): 21 s on 16 vCPUs (Intel Xeon).", "Together these used 38 vCPU-minutes."]}}